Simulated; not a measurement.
{"formula": "Y8CoIr2", "space_group": "C2/m", "property": "plasma frequency and Fermi velocity", "method": {"name": "r²SCAN", "program": "The DFT code and BoltzTraP2 26.3.1", "known_error": "In our tests on 28 metals, its plasma frequencies missed the measured ones by 13% in the median and were mostly too high, most of all in the magnets Fe and FeSn, at 1.7 and 2.6 times the measured."}, "notes": ["BoltzTraP2 interpolated the bands from 1378 irreducible k-points. The sums over the Fermi surface are at 300 K, without spin–orbit coupling. The plasma frequency is Drude's, unscreened. All electrons are taken to have one mean free path λ, which isn't calculated. Correlations that make electrons heavier are left out.", "The remaining notes are on the crystal's structure and ground state.", "r²SCAN puts the magnetic metals Cr, Fe and Co too low in energy beside many of their compounds, so one that has been made can seem unstable, most of all where that element is among its competing phases."], "structure": {"cell": {"a": 11.94, "b": 8.472, "c": 6.488, "beta": 108.16}, "sites": [["Y", "4i", 0.1352, 0, 0.7474], ["Y", "4i", 0.422, 0, 0.221], ["Y", "8j", 0.151, 0.2028, 0.2497], ["Co", "2a", 0, 0, 0], ["Ir", "4i", 0.3179, 0, 0.5541]], "relaxed_in": "r²SCAN", "starting_structure": "a calculated one from the Alexandria database"}, "values": {"plasma_frequency_eV": 2.04, "rms_fermi_velocity_1e5_m_per_s": 2.33, "resistivity_times_mean_free_path_1e-16_ohm_m2": 29.7, "lowest_plasma_frequency_eV": 1.56, "highest_plasma_frequency_eV": 2.67, "resistivity_times_mean_free_path_along_best_axis_1e-16_ohm_m2": 18.8, "resistivity_times_mean_free_path_along_worst_axis_1e-16_ohm_m2": 48.2}, "ground_state": {"method": "r²SCAN", "program": "dft", "energy_above_hull_meV_per_atom": 90, "magnetic_order": "none"}, "notes_on_the_results": {"notes": ["The plasma frequency is 2.67 eV at 17° from a, 1.72 at 17° from the normal to the ab plane and 1.56 along b, with a root mean square of 2.04. On their own k-mesh, these sums have 0.84 states per eV and atom at the Fermi level.", "The resistivity times λ is 18.8 × 10⁻¹⁶ Ω m² along [10−1], 37.1 at 23° from the normal to the ab plane and 48.2 along b, with a harmonic mean of 29.7."]}, "run_times": {"this_property": ["r²SCAN single point with band energies, 8 runs (11 atoms, 144 k-points): from 12 s (bands at 76 k-points) to 85 s (bands at 689 k-points) on 16 vCPUs (Intel Xeon), summing to 5.8 min.", "BoltzTraP2, band interpolation and Boltzmann transport, 4 runs (11 atoms, 8 bands): from 3 s (498 irreducible k-points) to 7 s (1,378 irreducible k-points) on 4 vCPUs (AMD EPYC), summing to 18 s.", "Together these used 95 vCPU-minutes."]}}